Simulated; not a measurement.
{"formula": "BaCrTeO6", "space_group": "C2", "property": "lattice thermal conductivity", "of": {"temperature_K": 600}, "method": {"name": "the phonons' Boltzmann equation with three-phonon, four-phonon and isotope scattering but none by spins, and wave-like tunnelling between branches, on forces from r²SCAN", "program": "The DFT code, phono3py 4.13 and FourPhonon 1.3, with our own scripts for the force constants", "known_error": "In our test of r²SCAN near 300 K on 7 crystals with such strongly damped phonons, it was typically a factor of 1.4 from the measured value, and mostly too low. None of those was a metal or a magnet, or held hydrogen."}, "notes": ["The crystal is taken as perfectly ordered, and any mixing of its elements on one kind of site, as in a solid solution, would usually lower the conductivity, and greatly if their masses differ widely.", "The conductivity is a mean over directions, for the perfect lattice as it is at 0 K, whether or not that survives to this temperature.", "The force constants were fitted to the forces in 78 randomly displaced supercells, with Born charges found by perturbation theory with PBEsol+U, on the crystal as relaxed in that, with a U of 2.8 eV on Cr.", "The strongest bonds set the cubic forces' share, which says little of a loosely held atom.", "The carriers' medians are weighted by the heat that each mode carries, and that of the free path needn't be the product of the other two. These medians follow whichever modes still carry the heat, so more scattering can raise them.", "Branches are counted from the lowest at each wavevector.", "The phonons' mesh has 1,386 wavevectors, and a listed mode's share of the heat is that of all its equivalent wavevectors together. The modes nearest Γ also stand for the longer waves that the mesh misses, so their shares, and those of the lowest frequencies, depend on the mesh.", "Tunnelling between branches is in the conductivity, and is left out of the shares of the heat and of the medians.", "An element's sites are numbered in the order in which the structure lists them.", "The heat capacity and the diffusivity too are the vibrations' alone.", "Wavevectors q are in the reciprocal axes of the conventional cell. After ≡ comes the shortest equivalent one.", "The values leave out spin–orbit coupling.", "The remaining notes are on the crystal's structure and ground state.", "r²SCAN can choose the wrong magnetic order, or give one to a crystal that really has none."], "caution": "Some of these results are doubtful; see the notes after them.", "structure": {"cell": {"a": 5.215, "b": 8.814, "c": 5.781, "beta": 91.28}, "sites": [["Ba", "2a", 0, 0, 0], ["Cr", "2b", 0, 0.6728, 0.5], ["Te", "2b", 0, 0.3308, 0.5], ["O", "4c", 0.1094, 0.4986, 0.6883], ["O", "4c", 0.1949, 0.1919, 0.6893], ["O", "4c", 0.1955, 0.7982, 0.6893]], "relaxed_in": "r²SCAN", "starting_structure": "a calculated one from the Alexandria database"}, "values": {"conductivity_W_per_m_K": 1.9, "conductivity_by_axis_W_per_m_K": {"a": 2.2, "b": 2.2, "c": 1.2}, "isotopically_pure_conductivity_W_per_m_K": 1.9, "conductivity_in_100_nm_grains_W_per_m_K": 1.7, "conductivity_by_axis_within_one_100_nm_grain_W_per_m_K": {"a": 2.0, "b": 2.0, "c": 1.0}, "frequency_below_which_heat_is_carried_in_100_nm_grains_cm-1": {"50%": 64, "90%": 307}, "percent_of_heat_by_the_lowest_three_branches_in_100_nm_grains": 66, "lattice_thermal_diffusivity_mm2_per_s": 0.73, "isochoric_heat_capacity_MJ_per_m3_K": 2.58, "heat_carriers": {"median_free_path_nm": 7.1, "median_speed_km_per_s": 2.7, "median_lifetime_ps": 2.8, "percent_of_heat_capacity_that_carries_half_the_heat": 1.3}, "frequency_below_which_heat_is_carried_cm-1": {"50%": 58, "90%": 239}, "percent_of_heat_by_frequency_cm-1": {"0 to 50": 40, "50 to 100": 35, "100 to 150": 8, "150 to 200": 6, "200 to 250": 1, "250 to 300": 1, "300 to 350": 3, "350 to 400": 1, "over 400": 5}, "percent_of_heat_by_branch": {"1": 19, "2": 25, "3": 26, "4": 4, "5": 4, "6": 6, "7 to 27": 16}, "modes_that_carry_the_most_heat": [{"branch": 3, "at": "q = (1/11, 0, 0)", "equivalent_wavevectors": 2, "frequency_cm-1": 37, "speed_km_per_s": 6.2, "lifetime_ps": 14, "percent_of_heat": 3.1}, {"branch": 3, "at": "q = (0, 1/7, 0)", "equivalent_wavevectors": 2, "frequency_cm-1": 34, "speed_km_per_s": 6.2, "lifetime_ps": 15, "percent_of_heat": 2.9}, {"branch": 3, "at": "q = (0, 0, 1/9)", "equivalent_wavevectors": 2, "frequency_cm-1": 30, "speed_km_per_s": 4.6, "lifetime_ps": 18, "percent_of_heat": 2.4}, {"branch": 2, "at": "q = (0, 1/7, 1/9)", "equivalent_wavevectors": 4, "frequency_cm-1": 27, "speed_km_per_s": 3.3, "lifetime_ps": 16, "percent_of_heat": 1.7}, {"branch": 3, "at": "q = (1/11, 1/7, 0)", "equivalent_wavevectors": 4, "frequency_cm-1": 48, "speed_km_per_s": 5.7, "lifetime_ps": 5.5, "percent_of_heat": 1.7}, {"branch": 3, "at": "q = (0, 1/7, 1/9)", "equivalent_wavevectors": 4, "frequency_cm-1": 43, "speed_km_per_s": 5.2, "lifetime_ps": 5.4, "percent_of_heat": 1.5}, {"branch": 2, "at": "q = (1/11, 1/7, 0)", "equivalent_wavevectors": 4, "frequency_cm-1": 29, "speed_km_per_s": 3.6, "lifetime_ps": 9.8, "percent_of_heat": 1.2}, {"branch": 2, "at": "q = (1/11, 1/7, −1/9)", "equivalent_wavevectors": 4, "frequency_cm-1": 29, "speed_km_per_s": 2.9, "lifetime_ps": 15, "percent_of_heat": 1.2}], "heat_capacity_weighted_anharmonic_linewidth_percent_of_frequency": 6.2, "cubic_forces_at_classical_thermal_displacements_percent_of_harmonic": 20, "four_phonon_percent_of_heat_carrying_phonons_scattering": 11, "tunnelling_percent_of_conductivity": 25}, "ground_state": {"method": "r²SCAN", "program": "dft", "energy_above_hull_meV_per_atom": 30, "magnetic_order": "antiferromagnetic"}, "notes_on_the_results": {"notes": ["The forces are those of the antiferromagnetic state that was calculated, at 0 K. Its spins then have less symmetry than the crystal, so the fit averages the force constants over their domains, and misses the harmonic forces by 2.1%. Heat that the spins carry is left out, and so is their scattering of phonons. That scattering would lower the lattice's part, above all where the spins are disordered. In our test at 300 K, MnF₂, MnO and MnTe, and NiO and Fe₂O₃ with a U, came out at 0.7 to 1.4 times their measured conductivities, but Cr₂O₃ at 3.4 times.", "The conductivity would be 10% higher without four-phonon scattering, and unchanged in the relaxation-time approximation.", "Our own correction for the longest sound waves, which phono3py's mesh samples poorly, gives 8% of the conductivity.", "The grains' walls are taken to scatter every phonon. The conductivity in grains includes 0.46 W/(m K) of tunnelling, which was calculated again with the walls' scattering added to the modes' widths. The values by axis within one grain include tunnelling.", "Tunnelling isn't calculated again for the mean values without four-phonon scattering and with one isotope of each element, but is held at 0.46 W/(m K).", "By the fitted force constants, the lowest optical mode at Γ is 91 cm⁻¹, moving the atoms mostly along b, with 66% of its kinetic energy on Ba, 15% on Te and 13% on O; and the lowest mode of the waves that double the cell, at the zone-boundary point q = (1, 0, 0) ≡ (0, 1, 0), is 35 cm⁻¹, with 50% of its kinetic energy on Te, 30% on O (15% on O2 and 11% on O3) and 18% on Cr. Under 40 cm⁻¹ the fit can be off by tens of cm⁻¹, and can hide a weak instability. A mode can be low because its atoms are heavy, so these shares needn't show which atom is held most loosely.", "At 600 K its phonons are strongly damped. Heat then also shifts their frequencies, which is left out, and can change the value by a third or more.", "A separate calculation of its harmonic spectrum, by frozen waves, found no imaginary mode at its own wavevectors.", "The remaining notes are on the crystal's structure and ground state.", "Without a U, the gap in r²SCAN of a compound with moments on an open d shell can be several times too narrow."]}, "run_times": {"this_property": ["Drawing of randomly displaced supercells: 2 s on 4 vCPUs (AMD EPYC).", "r²SCAN single point, 82 runs (spin-polarised): from 13 s (54 atoms, 8 k-points) to 2.4 min (72 atoms, 12 k-points) on 16 vCPUs, summing to 65 min.", "PBEsol+U single point, 4 runs (18 atoms, spin-polarised): from 17 s (24 k-points, light settings) to 26 s (45 k-points) on 4 vCPUs (AMD EPYC), summing to 84 s.", "PBEsol+U search for the lowest filling of the orbitals, 2 runs (18 atoms, 12 k-points, spin-polarised, light settings): 12 to 51 s each on 4 vCPUs (AMD EPYC).", "PBEsol+U relaxation, 2 runs (18 atoms, spin-polarised): 26 s (45 k-points, 9 steps) and 32 s (168 k-points, 2 steps) on 16 vCPUs (AMD EPYC).", "PBEsol+U single point with band energies, 3 runs (18 atoms, 168 k-points, spin-polarised): from 31 s (bands at 15 k-points) to 54 s (bands at 146 k-points) on 16 vCPUs (AMD EPYC), summing to 2.0 min.", "PBEsol+U DFPT permittivity and Born charges with their ground state (18 atoms, 96 k-points, further k-points of its own for the field's response, spin-polarised): 49 s on 16 vCPUs (AMD EPYC).", "phono3py and FourPhonon, phonon Boltzmann transport with three-phonon scattering and randomly sampled four-phonon processes, after a fit of force constants to given forces (9 atoms, 1,386 three-phonon q-points): 9.0 min on 16 vCPUs (AMD EPYC).", "Together these used 21 vCPU-hours."]}}